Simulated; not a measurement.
{"material": "amorphous SiO₂/largely crystalline HfO₂ with an oxide layer of 75% La and 25% Sn", "family": "dipole layers between amorphous silica and largely crystalline hafnia", "design": {"dopant": "Sn", "codopant": "La", "share": 75}, "added_cations_1e14_per_cm2": {"La": 5.44, "Sn": 1.81}, "method": "Learned potentials made this structure. NEP89 quenched the two films, and PET-MAD relaxed them, and then, with every mass set to 25 u, melted the middle of the stack at 5000 K, held it at 3200 K for 4.5 ps, cooled it to 1400 K in 9 ps and then to 100 K, and relaxed it. r²SCAN in our DFT code at 500 eV (PAW, Γ point, dipole correction) then relaxed it for up to 12 steps, towards 0.12 eV/Å. Atoms tagged 0 stayed where the potentials put them, and those tagged 2 moved as one body. The undoped stacks' and crystalline oxides' values were calculated beforehand in our DFT code, with the same PAW files. A threshold shift is the vacuum step of a blank, which is the same stack with a layer of HfO₂, less this stack's.", "check_against_measurements": {"summary": "This method missed its check against measured shifts twice. At first, against the stack with no layer, only three of La, Al, Y, Mg and Sc had the right sign, where four were asked. The blank was brought in after that, and Ti, Ta, Sr and three lanthanides were tried, the last with Y standing in for them in the melt. Differences between layers were then 0.32 V off (root mean square), where 0.25 was allowed and predicting no change gives 0.44. Against the blank, ten of the 11 shifts were too negative, and two of the three measured as positive weren't reproduced. The most negative shift was about twice the largest reported for it, and for the four new elements with negative measured shifts, differences were no better than predicting none. So the check supports a large change's direction, and not its size. Most measured doses are unknown, and two values are inferred from abstracts. The other elements, and the gap, thickness and energy, are unchecked.", "properties": {"threshold shift": {"bar": "missed, with differences between layers 0.32 V off, where 0.25 was allowed and predicting no change gives 0.44, and two of three measured positive shifts not reproduced", "least_change_taken_as_resolved": "0.75 V"}}}, "limits": "There is no silicon channel, gate metal or fixed charge, and the layer was put at the interface by hand. The potentials have no explicit long-range electrostatics. PET-MAD's energies favour large dipoles more than r²SCAN's do, so it probably exaggerates differences between layers. The slab's free faces can set its gap. The melt's height is fixed by an assumed volume for each oxide, which the added thickness mostly repeats.", "zero_of_the_shifts": "The blank only adds HfO₂ to HfO₂, which should shift nothing, yet its vacuum step lies 0.26 ± 0.05 V from that of the stack with no layer, for an unknown cause. So the zero of these shifts is unsure by about that much, and those from the blank were mostly more negative than the measured ones.", "cells": 123, "threshold_shift_V": {"mean": -0.511, "standard_error": 0.065}, "added_thickness_angstrom": {"mean": 2.88, "standard_error": 0.026}, "slab_gap_r2SCAN_plus_HSE06_opening_eV": {"mean": 4.307, "standard_error": 0.07}, "energy_per_cation_from_crystalline_oxide_eV": {"mean": -0.274, "standard_error": 0.028}, "single_cells_shifts_V": [0.67, 0.43, -0.76, -1.76, -1.07, -0.38, -0.9, -0.64, 0.1, 0.15, -0.77, -0.52, 0.33, -0.87, -0.77, -2.24, -1.05, 0.35, -0.56, 0.31, -0.56, 0.08, -0.49, -0.1, -0.15, 0.13, -1.23, -0.62, 1.2, -0.7, -0.77, 0.25, 0.04, -0.16, -0.7, -0.1, -0.93, 0.08, -0.54, -1.25, -1.16, -1.74, -0.7, 1.37, -1.27, 1.42, -0.56, 0.46, -0.86, -0.98, -1.74, 0.29, -0.78, 0.14, -1.41, -1.49, -1.06, -0.31, -0.41, -0.52, -0.11, -1.55, 0.55, -0.54, -1.69, -0.33, 0.14, 0.87, -0.36, -0.88, -0.64, -0.35, -0.45, -1.84, 0.08, -0.77, 0.32, 0.77, -1.03, -0.75, -1.49, 0.13, 0.27, -1.06, -0.21, 0.66, -0.2, -0.18, 0.43, -1.78, -1.34, -1.33, -0.32, 0.23, -1.16, -1.44, -2.15, -0.44, -0.94, -0.48, -0.64, -1.89, -1.18, -0.1, -0.43, -0.38, -1.22, -0.12, -1.09, -0.38, -0.66, -0.15, -1.25, -0.16, -0.96, -0.62, 0.14, 0.34, -0.64, -0.39, -1.05, -0.08, -0.74], "report": "Means over 123 cells, each ± its standard error. Of its oxygens, 43% also bind Si and 56% Hf. Its depths have a standard deviation of 2.0 Å.\nSn: effective coordination number 4.8, with Sn–O bonds of 2.02 Å. Of its oxygens, 37% also bind Si and 49% Hf. Its depths have a standard deviation of 2.1 Å.\nAgainst the stack with no layer, Si–O–Si bridges change by −2.5 ± 0.2 a cell, and oxygens on just one Si by +5.1 ± 0.4. Against the blank, whose HfO₂ itself opens about two bridges, they change by −0.4 ± 0.2 and +0.9 ± 0.4.\nCells with an O–O bond: 1.\nThickness added to the stack with no layer: +2.88 ± 0.03 Å. The melt was held 2.96 Å taller, by an assumed 40.7 Å³ for each added cation with its oxygen, so this thickness mostly repeats an input.\nGap of the whole slab: 4.31 ± 0.07 eV, against 5.10 in the blank. It is r²SCAN's mean of 3.21 eV, plus the 1.10 eV that HSE06 adds in 4 of the cells.\nIn r²SCAN the highest filled state lies 94% on O, with 30% in the two unmelted outer layers. In r²SCAN the lowest empty state lies 55% on O, 26% on Sn, 10% on Hf, 6% on La, with 8% in the two unmelted outer layers. A state's shares are as our DFT code divides it among the atoms, and another division would give other shares.\nEnergy to take in a cation from La₂O₃ (space group 164, relaxed in r²SCAN in VASP) and SnO₂ (space group 136, relaxed in r²SCAN in VASP): −0.27 ± 0.03 eV. It includes what the fast quench leaves in the glass.\nr²SCAN's root mean square force on the melted atoms was 0.23 eV/Å before it relaxed them. The largest force left in a cell has a median of 0.11 eV/Å, and is at most 2.42.", "run_times": ["melt and quench of 2 cells with the learned potential PET-MAD, 64 runs (165 atoms): 2,073 to 5,273 s each on 4 vCPUs (AMD EPYC, Intel Xeon).", "r²SCAN relaxation in our DFT code, 128 runs (165 atoms): 131 to 2,076 s each on 16 vCPUs (AMD EPYC, Intel Xeon).", "HSE06 single point in our DFT code, 4 runs (165 atoms): 405 to 463 s each on 16 vCPUs (AMD EPYC)."]}